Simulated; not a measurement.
{"formula": "Ti2ReHg", "space_group": "P4/mmm", "property": "plasma frequency and Fermi velocity", "method": {"name": "r²SCAN", "program": "The DFT code and BoltzTraP2 26.3.1", "known_error": "In our tests on 28 metals, its plasma frequencies missed the measured ones by 13% in the median and were mostly too high, most of all in the magnets Fe and FeSn, at 1.7 and 2.6 times the measured."}, "notes": ["BoltzTraP2 interpolated the bands from 288 irreducible k-points. The sums over the Fermi surface are at 300 K, without spin–orbit coupling. The plasma frequency is Drude's, unscreened. All electrons are taken to have one mean free path λ, which isn't calculated. Correlations that make electrons heavier are left out."], "values": {"plasma_frequency_eV": 3.95, "rms_fermi_velocity_1e5_m_per_s": 3.84, "resistivity_times_mean_free_path_1e-16_ohm_m2": 12.4, "lowest_plasma_frequency_eV": 3.86, "highest_plasma_frequency_eV": 3.99, "resistivity_times_mean_free_path_along_best_axis_1e-16_ohm_m2": 11.9, "resistivity_times_mean_free_path_along_worst_axis_1e-16_ohm_m2": 13.6}, "structure": {"cell": {"a": 3.184, "c": 6.592}, "sites": [["Ti", "2g", 0, 0, 0.2189], ["Re", "1c", 0.5, 0.5, 0], ["Hg", "1d", 0.5, 0.5, 0.5]], "relaxed_in": "r²SCAN", "starting_structure": "a calculated one from the Alexandria database"}, "ground_state": {"method": "r²SCAN", "program": "dft", "energy_above_hull_meV_per_atom": 0, "magnetic_order": "none"}, "notes_on_the_results": {"notes": ["The plasma frequency is 3.99 eV in the ab plane and 3.86 along c, with a root mean square of 3.95. On their own k-mesh, these sums have 0.68 states per eV and atom at the Fermi level.", "The resistivity times λ is 11.9 × 10⁻¹⁶ Ω m² in the ab plane and 13.6 along c, with a harmonic mean of 12.4."]}, "run_times": {"this_property": ["r²SCAN single point with band energies, 3 runs (4 atoms, 648 k-points): from 13 s (bands at 320 k-points) to 19 s (bands at 288 k-points) on 4 vCPUs (Intel Xeon), summing to 47 s.", "BoltzTraP2, band interpolation and Boltzmann transport, 2 runs (4 atoms, 3 bands): 6 s (288 irreducible k-points) and 8 s (108 irreducible k-points) on 4 vCPUs (Intel Xeon).", "Together these used 4.1 vCPU-minutes."]}}